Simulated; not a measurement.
{"formula": "Pu2O(PO4)2", "space_group": "C222_1", "property": "magnetic ordering temperature, exchange couplings and magnons", "method": {"name": "r²SCAN+U (U = 1 eV on Pu) fit to collinear orders' energies, with a classical Monte Carlo", "program": "The DFT code and UppASD 6.0.2", "known_error": "Our tests had too few crystals with such spins to give its error."}, "notes": ["These values belong to the calculated collinear order, which may well not be the real one, and another order would have others.", "The couplings are from the energies of collinear orders, with the relaxed crystal held. 17 runs were made, in cells of up to 52 atoms. The k-meshes have 12 to 24 points.", "The Curie–Weiss temperature is much rougher than an ordering temperature, and can have the wrong sign where couplings compete.", "With the same couplings, quantum spins S would have mean-field and Curie–Weiss temperatures (S + 1)/S times as large as these classical ones.", "With a U the couplings and magnons may still be too strong. Classical spins order too low, which can hide that in the temperature.", "The remaining notes are on the crystal's structure and ground state.", "An order of f orbitals can distort a crystal far more here than it really does.", "r²SCAN+U can choose the wrong magnetic order, or give one to a crystal that really has none."], "caution": "Some of these results are doubtful; see the notes after them.", "values": {"curie_temperature_K": null}, "structure": {"cell": {"a": 7.017, "b": 9.063, "c": 12.529}, "sites": [["Pu", "8c", 0.2414, 0.2069, 0.431], ["P", "8c", 0.2377, 0.3942, 0.6417], ["O", "4a", 0.745, 0, 0], ["O", "8c", 0.0735, 0.3091, 0.5846], ["O", "8c", 0.0874, 0.1684, 0.0804], ["O", "8c", 0.2168, 0.4404, 0.3743], ["O", "8c", 0.248, 0.3581, 0.7596]], "relaxed_in": "r²SCAN+U (U = 1 eV on Pu)", "starting_structure": "a guess, made by putting other elements into another crystal's structure, and relaxing or resizing it with learned potentials"}, "ground_state": {"method": "r²SCAN+U", "program": "dft", "energy_above_hull_meV_per_atom": 0, "magnetic_order": "ferromagnetic", "kind_of_order_is_decided_in_this_method": false}, "notes_on_the_results": {"notes": ["Because of the f moments of Pu, none of the figures below is given as a value.", "They are fitted to E = −Σ J e·e over pairs of unit vectors, so a positive J favours parallel spins. There are 11 couplings, out to 8.0 Å, which take in those of longer bonds. The fit misses the energies by 0.00 meV per spin, where those energies span 9.6 meV per spin. The spins are Pu 4.0 μB, by the orders' net moments. Spin–orbit coupling is left out, and the functional describes the f moments of Pu badly, so what follows may be far from the truth. One of the orders lies 0.33 meV per spin below the calculated order.", "The chief couplings in meV, each with the first atom's number of such neighbours: Pu–Pu −0.28 (2 at 3.99 Å), +8.7 (1 at 4.13 Å), +0.16 (1 at 5.59 Å), +0.13 (1 at 5.66 Å), +0.07 (2 at 5.73 Å), −0.05 (2 at 5.73 Å), +0.04 (1 at 5.81 Å), +0.03 (2 at 6.31 Å), +0.19 (2 at 6.41 Å), +0.08 (2 at 7.02 Å), +0.01 (2 at 8.05 Å).", "All of one atom's couplings add up to: Pu +9.12 meV.", "Cooled in UppASD, the model ends in another collinear order, 0.33 meV per spin below this order. That gain is 6.7% of the cooled state's energy. In that state the Pu–Pu pairs at 3.99 Å that are parallel in this order have a mean cosine of −1.00, and the Pu–Pu pairs at 5.73 Å that are parallel in this order have a mean cosine of −1.00.", "In a classical Monte Carlo (UppASD) the cooled state orders at 6.3 K, against 38 K in mean field. That state isn't the collinear order that was calculated. The Curie–Weiss temperature is +35 K for these classical spins.", "The remaining notes are on the crystal's structure and ground state.", "The crystal's relaxation began in space group Cmce with 26 atoms in the primitive cell, and didn't keep that symmetry.", "The ground state's moments on plutonium are the spins alone, without the orbital moments that spin–orbit coupling brings. The real moments on plutonium, and their order, may be quite different, or they may vanish.", "The magnetic order is undecided, since the lowest states are too close to rank with confidence.", "The gap depends on the order: in r²SCAN+U and on the same k-points, another state, with opposed spins and no net moment, has a gap that is 0.11 eV wider."]}, "run_times": {"this_property": ["r²SCAN+U single point, 4 runs (26 atoms, 24 k-points, spin-polarised): 2.9 to 5.6 min each on 4 vCPUs (Intel Xeon), summing to 15 min.", "r²SCAN+U single point, 13 runs (52 atoms, 12 k-points, spin-polarised): 94 s to 5.6 min each on 16 vCPUs (Intel Xeon), summing to 44 min.", "UppASD, classical Heisenberg Monte Carlo temperature scan with the model's ground state (4 spins and 36 couplings per cell, supercells of some thousands of spins): 63 s on 16 vCPUs (AMD EPYC).", "Together these used 13 vCPU-hours."]}}